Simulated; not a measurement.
{"formula": "Pt3Ge2", "space_group": "Cmcm", "property": "Raman spectrum", "method": {"name": "harmonic modes at Γ, from force constants by perturbation theory in r²SCAN", "program": "The DFT code, with our own scripts for the modes and their symmetries", "known_error": "In our tests on 8 metals, half of 23 measured Raman lines were met within 2.1%, but three were 13 to 15% off."}, "notes": ["Only a few kinds of bond are examined in naming a mode's motion, so it may also stretch others.", "The lines' areas aren't calculated.", "The k-points can move a metal's low modes far: in our tests a denser mesh raised one by half in one metal, and made a large imaginary one real in another.", "Wavevectors q are in the reciprocal axes of the conventional cell.", "The values leave out spin–orbit coupling.", "The remaining notes are on the crystal's structure and ground state.", "A measured crystal that otherwise matches it is reported with a distortion to a lower symmetry, which the calculated one lacks."], "caution": "Some of these results are doubtful; see the notes after them.", "structure": {"cell": {"a": 3.478, "b": 12.236, "c": 7.606}, "sites": [["Pt", "4c", 0, 0.4653, 0.25], ["Pt", "8f", 0, 0.34, 0.5585], ["Ge", "4a", 0, 0, 0], ["Ge", "4c", 0, 0.2566, 0.25]], "relaxed_in": "r²SCAN", "starting_structure": "a calculated one from the Materials Project"}, "values": {"lines_allowed_by_symmetry": 12, "strongest_line_cm-1": null, "strongest_line_percent_of_area": null, "strongest_line_efficiency_1e-9_per_cm_per_sr": null, "total_efficiency_1e-9_per_cm_per_sr": null, "lines": [{"frequency_cm-1": 64, "symmetry": "B1g", "kinetic_energy_and_motion": "Pt 99%"}, {"frequency_cm-1": 69, "symmetry": "B3g", "kinetic_energy_and_motion": "Pt 100%"}, {"frequency_cm-1": 75, "symmetry": "B1g", "kinetic_energy_and_motion": "Pt 85%, Ge 15%"}, {"frequency_cm-1": 87, "symmetry": "Ag", "kinetic_energy_and_motion": "Pt 98%"}, {"frequency_cm-1": 88, "symmetry": "B2g", "kinetic_energy_and_motion": "Pt 100%"}, {"frequency_cm-1": 117, "symmetry": "Ag", "kinetic_energy_and_motion": "Pt 80%, Ge 20%"}, {"frequency_cm-1": 122, "symmetry": "B3g", "kinetic_energy_and_motion": "Pt 96%"}, {"frequency_cm-1": 149, "symmetry": "Ag", "kinetic_energy_and_motion": "Pt 90%"}, {"frequency_cm-1": 157, "symmetry": "B3g", "kinetic_energy_and_motion": "Pt 98%"}, {"frequency_cm-1": 170, "symmetry": "B1g", "kinetic_energy_and_motion": "Ge 83%, Pt 17%; stretches Pt–Ge"}, {"frequency_cm-1": 211, "symmetry": "Ag", "kinetic_energy_and_motion": "Ge 68%, Pt 32%; stretches Pt–Ge"}, {"frequency_cm-1": 235, "symmetry": "B3g", "kinetic_energy_and_motion": "Ge 94%; stretches Pt–Ge"}], "optical_modes_by_where_symmetry_allows_them": {"Raman": "4Ag + 3B1g + B2g + 4B3g", "infrared": "5B1u + 5B2u + 3B3u", "neither Raman nor infrared": "2Au"}}, "ground_state": {"method": "r²SCAN", "program": "dft", "energy_above_hull_meV_per_atom": 10, "magnetic_order": "none"}, "notes_on_the_results": {"notes": ["In r²SCAN the crystal has no gap, so any laser would be in resonance.", "Its harmonic spectrum, by frozen waves, has a mode of 46i cm⁻¹ at q = (1/2, 0, 0), so the crystal may distort at 0 K, and all of this is for the undistorted structure."]}, "run_times": {"this_property": ["r²SCAN DFPT Γ-point phonons with their ground state (10 atoms, 540 k-points): 20 min on 16 vCPUs (AMD EPYC)."]}}